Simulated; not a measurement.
{"formula": "CsXeF7", "space_group": "P2_13", "property": "band gap under pressure", "method": {"name": "r²SCAN, from cells of slightly less and more volume with the shape and atoms relaxed, at 0 K", "program": "dft", "known_error": "In our tests of r²SCAN on nine mostly stiff crystals without moments, the gap's dE/d ln V was on average 1.0 eV from the measured one and its dE/dP 7 meV per GPa, though a soft crystal's error per GPa can be many times that."}, "notes": ["The slopes leave out spin–orbit coupling, which can change them.", "The remaining notes are on the crystal's structure and ground state.", "The gap of a halide in r²SCAN is typically 25 to 35% too narrow, by our tests.", "With spin–orbit coupling a gap in r²SCAN is usually too narrow, so it needn't be nearer the real one than the gap without."], "caution": "Some of these results are doubtful; see the notes after them.", "values": {"gap_slope_with_pressure_meV_per_GPa": -18.9, "gap_slope_with_log_volume_eV": 0.3, "least_direct_gap_slope_with_log_volume_eV": 0.23, "hydrostatic_bulk_modulus_GPa": 16.1}, "structure": {"cell": {"a": 8.523}, "sites": [["Cs", "4a", 0.1008, 0.1008, 0.1008], ["Xe", "4a", 0.4024, 0.4024, 0.4024], ["F", "4a", 0.5432, 0.5432, 0.5432], ["F", "12b", 0.0868, 0.8208, 0.8464], ["F", "12b", 0.1082, 0.6986, 0.113]], "relaxed_in": "r²SCAN", "starting_structure": "a calculated one from the Materials Project"}, "ground_state": {"method": "r²SCAN", "program": "dft", "energy_above_hull_meV_per_atom": 0, "band_gap_eV": 4.02, "band_gap_with_spin_orbit_eV": 3.52, "magnetic_order": "none"}, "notes_on_the_results": {"notes": ["With 2% less and more volume (steps of 0.02 in ln V), and the shape and atoms relaxed, the pressure changes by +0.35 and −0.30 GPa, which is a bulk modulus of 16.1 GPa.", "The r²SCAN gap changes by −6 meV when squeezed and by +6 meV when stretched, so dE/d ln V is 0.30 eV and dE/dP is −18.9 meV per GPa.", "The least direct gap changes by −5 meV when squeezed and by +5 meV when stretched, so its dE/d ln V is 0.23 eV and its dE/dP is −14.3 meV per GPa.", "A slope of under 1 eV in the volume is within the method's error, so even its sign is unsure.", "The remaining notes are on the crystal's structure and ground state.", "The ground state's band edges weren't searched for again with spin–orbit coupling, so its gap with that may be too wide."]}, "run_times": {"this_property": ["r²SCAN relaxation in a fixed cell, 3 runs (36 atoms, 54 k-points): from 18 s (1 step) to 33 s (5 steps) on 16 vCPUs (AMD EPYC), summing to 80 s.", "r²SCAN single point with band energies, 3 runs (36 atoms, 3×3×3 k-mesh, bands at 10 k-points): 10 to 13 s each on 16 vCPUs (AMD EPYC), summing to 36 s.", "Together these used 31 vCPU-minutes."]}}